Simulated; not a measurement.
{"formula": "CrGa3", "space_group": "P4_2/mnm", "property": "orbital make-up of the electronic states", "method": {"name": "r²SCAN, with Löwdin's projections of the states", "program": "our DFT code", "known_error": "In our tests on 61 crystals, our DFT code and VASP agreed within 0.05 eV on a centre and 1 point on a share nine times in ten, but another choice of orbitals often changes a share by 10 to 60% of itself, and typically moves a centre by 0.1 eV, or by 0.3 for an early metal's d and 0.7 for a metal's p."}, "notes": ["Our DFT code projects the states on free atoms' orbitals, made orthogonal by Löwdin's method, and our own script averages over energy, so counts and shares are approximate.", "A shell's centre is the mean energy of the middle 80% of its filled states, over all its element's atoms, and its marks are the means around their 10% and 90% points. Its count includes its share of the bonds, so a formally empty shell has one too.", "Energies are from the valence-band top, and states are counted down to −17 eV. A shell may have gaps between its marks, so its centre is a mean and needn't be a level. Weight in a distant band can pull a mark far out, and the centre too.", "The shares of the highest filled and the lowest empty state are means over any states that are degenerate with them. Those within 0.3 eV can differ, since a flatter band nearby can outweigh that state.", "The rest of the states lies in shells that aren't named, such as most elements' outer s, or in no orbital, as between the atoms. Most metals' empty p shells aren't projected on, so their neighbours' counts and shares take in part of that weight.", "The remaining notes are on the crystal's structure and ground state.", "r²SCAN puts the magnetic metals Cr, Fe and Co too low in energy beside many of their compounds, so one that has been made can seem unstable, most of all where that element is among its competing phases.", "In an intermetallic compound, boride, carbide or silicide of a transition metal, the gap in r²SCAN can be too wide as well as too narrow."], "caution": "The crystal's structure or ground state is in some doubt; see the notes after the results.", "structure": {"cell": {"a": 6.148, "c": 7.066}, "sites": [["Cr", "4f", 0.1289, 0.1289, 0], ["Ga", "4c", 0, 0.5, 0], ["Ga", "8j", 0.3286, 0.3286, 0.2518]], "relaxed_in": "r²SCAN", "starting_structure": "a calculated one from the Open Quantum Materials Database"}, "values": {"filled_shells": {"Cr 3d": {"electrons_per_atom": 5.5, "centre_eV": -1.52, "lower_mark_eV": -4.1, "upper_mark_eV": -0.4}, "Ga 4s": {"electrons_per_atom": 1.1, "centre_eV": -5.85, "lower_mark_eV": -9.3, "upper_mark_eV": -2.2}, "Ga 4p": {"electrons_per_atom": 1.9, "centre_eV": -3.47, "lower_mark_eV": -8.2, "upper_mark_eV": -0.8}}, "shares_within_0.3_eV_of_the_valence_band_top_percent": {"Cr 3d": 76, "Ga 4p": 19, "Ga 4s": 3, "the rest": 2}, "shares_within_0.3_eV_of_the_conduction_band_bottom_percent": {"Ga 4p": 46, "Cr 3d": 43, "Ga 4s": 9, "the rest": 2}, "shares_of_the_highest_filled_state_percent": {"Cr 3d": 83, "Ga 4p": 15, "the rest": 2}, "shares_of_the_lowest_empty_state_percent": {"Ga 4p": 50, "Cr 3d": 37, "Ga 4s": 11, "the rest": 2}}, "ground_state": {"method": "r²SCAN", "program": "our DFT code", "energy_above_hull_meV_per_atom": 83, "magnetic_order": "none"}, "notes_on_the_results": {"notes": ["The remaining notes are on the crystal's structure and ground state.", "Another structure of this formula, one built by analogy with a form of CrAl₃, in space group I4/mmm, lies 20 meV per atom below the crystal."]}, "run_times": {"this_property": ["Our DFT code, r²SCAN single point with density of states (16 atoms, 100 k-points, 648-point k-mesh for the density of states): 19 s on 16 vCPUs (AMD EPYC)."]}}